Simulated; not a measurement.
{"formula": "CoIn5", "space_group": "I4/mcm", "property": "orbital make-up of the electronic states", "method": {"name": "r²SCAN, with Löwdin's projections of the states", "program": "our DFT code", "known_error": "In our tests on 61 crystals, our DFT code and VASP agreed within 0.05 eV on a centre and 1 point on a share nine times in ten, but another choice of orbitals often changes a share by 10 to 60% of itself, and typically moves a centre by 0.1 eV, or by 0.3 for an early metal's d and 0.7 for a metal's p."}, "notes": ["Our DFT code projects the states on free atoms' orbitals, made orthogonal by Löwdin's method, and our own script averages over energy, so counts and shares are approximate.", "A shell's centre is the mean energy of the middle 80% of its filled states, over all its element's atoms, and its marks are the means around their 10% and 90% points. Its count includes its share of the bonds, so a formally empty shell has one too.", "Energies are from the Fermi level, and states are counted down to −12 eV, or −17 for In 5s and In 5p. A shell may have gaps between its marks, so its centre is a mean and needn't be a level. Weight in a distant band can pull a mark far out, and the centre too.", "Densities of states are of both spins, and are converged to about 5%, except beside narrow peaks and in dips. Those at the Fermi level are averaged over about 0.1 eV, so beside a steep edge they take in its tail.", "The rest of the states lies in shells that aren't named, such as most elements' outer s, or in no orbital, as between the atoms. Most metals' empty p shells aren't projected on, so their neighbours' counts and shares take in part of that weight.", "These states are calculated without spin–orbit coupling, which would split In 5p.", "The remaining notes are on the crystal's structure and ground state.", "r²SCAN puts the magnetic metals Cr, Fe and Co too low in energy beside many of their compounds, so one that has been made can seem unstable, most of all where that element is among its competing phases."], "caution": "The crystal's structure or ground state is in some doubt; see the notes after the results.", "structure": {"cell": {"a": 7.08, "c": 10.592}, "sites": [["Co", "4a", 0, 0, 0.25], ["In", "4c", 0, 0, 0], ["In", "16l", 0.1552, 0.6552, 0.1447]], "relaxed_in": "r²SCAN", "starting_structure": "a guess, made by putting other elements into a structure that a learned potential had relaxed, and scaling its cell"}, "values": {"filled_shells": {"Co 3d": {"electrons_per_atom": 8.0, "centre_eV": -1.47, "lower_mark_eV": -2.8, "upper_mark_eV": -0.4}, "In 5s": {"electrons_per_atom": 1.1, "centre_eV": -5.28, "lower_mark_eV": -9.0, "upper_mark_eV": -1.3}, "In 5p": {"electrons_per_atom": 2.0, "centre_eV": -3.49, "lower_mark_eV": -7.9, "upper_mark_eV": -0.6}}, "states_at_the_fermi_level_per_eV_per_atom": 0.48, "mean_states_per_eV_per_atom_in_ranges_from_the_fermi_level": {"−1.5 to 0 eV": 0.81, "−0.3 to 0 eV": 0.63, "0 to 0.3 eV": 0.35, "0 to 1.5 eV": 0.39}, "shares_at_the_fermi_level_percent": {"In 5p": 46, "Co 3d": 36, "In 5s": 15, "the rest": 3}, "states_at_the_fermi_level_per_eV_per_atom_of_its_element": {"Co 3d": 1.02, "In 5s": 0.089, "In 5p": 0.26}}, "ground_state": {"method": "r²SCAN", "program": "our DFT code", "energy_above_hull_meV_per_atom": 65, "magnetic_order": "antiferromagnetic"}, "notes_on_the_results": {"notes": ["Within 1.5 eV of the Fermi level the density of states, per eV and atom and averaged over about 0.1 eV, is highest (1.12) at −0.65 eV. It stays above half of that from −2.68 to −0.08 eV, which reaches beyond those 1.5 eV. Within 1.5 eV of the Fermi level it is lowest (0.22) at +0.45 eV.", "The remaining notes are on the crystal's structure and ground state.", "Only some starts reach its moments, and DFT often gives such a metal moments that the real one lacks, so this one's may not be real."]}, "run_times": {"this_property": ["Our DFT code, r²SCAN single point with density of states (24 atoms, 100 k-points, 700-point k-mesh for the density of states, spin-polarised): 97 s on 16 vCPUs (AMD EPYC)."]}}